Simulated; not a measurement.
{"formula": "Ta2O5", "space_group": "Cm", "property": "point defect", "of": {"defect": "Mo on Ta's site", "site": ["Ta", "2a", 0.4796, 0, 0.4523]}, "method": {"name": "HSE06 supercell at one k-point, with the atoms held where r²SCAN left them after a search in PBEsol, and corrected for its size", "program": "VASP 6.6.1, with our DFT code for the band gap and the permittivities, and pydefect 0.10.1 for the correction"}, "notes": ["Where Mo has a partly filled d or f shell, its levels are less sure, since its structures and spins come from semilocal functionals, and a hybrid too can misplace such a shell.", "Each charge's spin was chosen at a k-point that splits degenerate levels, and in PBEsol unless another came close there, so a higher one may be the true one. Only the nearest neighbours are listed, so longer bonds may be left out.", "In such a compound of Ta, HSE06's gap may be too wide as well as too narrow, and the levels' depths err with it.", "The remaining notes are on the crystal's structure and ground state.", "In a wide-gap oxide of Ti, V, Nb, Ta, Mo or W, the gap in r²SCAN is typically 0 to 15% below the measured edge of absorption, by our tests."], "caution": "Some of these results are doubtful; see the notes after them.", "structure": {"cell": {"a": 12.646, "b": 6.989, "c": 7.149, "beta": 121.84}, "sites": [["Ta", "2a", 0, 0, 0], ["Ta", "2a", 0.0483, 0, 0.5536], ["Ta", "2a", 0.4796, 0, 0.4523], ["Ta", "2a", 0.5438, 0, 0.0457], ["Ta", "4b", 0.2739, 0.2641, 0.0405], ["O", "2a", 0.0739, 0, 0.3191], ["O", "2a", 0.3158, 0, 0.161], ["O", "2a", 0.5091, 0, 0.7393], ["O", "2a", 0.5946, 0, 0.3662], ["O", "2a", 0.7285, 0, 0.1449], ["O", "2a", 0.8262, 0, 0.9457], ["O", "2a", 0.9562, 0, 0.7042], ["O", "4b", 0.1249, 0.208, 0.0603], ["O", "4b", 0.165, 0.1949, 0.737], ["O", "4b", 0.4238, 0.2005, 0.9943], ["O", "4b", 0.4255, 0.269, 0.3751]], "relaxed_in": "r²SCAN", "starting_structure": "a calculated one from the Materials Project"}, "values": {"host_band_gap_eV": 4.64, "stable_charges": null, "transition_levels": [{"charges": "+1/0", "above_valence_band_eV": 2.88, "below_conduction_band_eV": 1.76}, {"charges": "0/-2", "above_valence_band_eV": null, "below_conduction_band_eV": null}, {"charges": "-2/-3", "above_valence_band_eV": 4.08, "below_conduction_band_eV": 0.56}]}, "ground_state": {"method": "r²SCAN", "program": "our DFT code", "energy_above_hull_meV_per_atom": 56, "magnetic_order": "none"}, "notes_on_the_results": {"notes": ["Charges from +1 to −3 were calculated, in a supercell of 84 atoms whose images lie 10.0 Å apart. There, at one mean-value k-point, away from Γ, VASP relaxed 25 defect structures with PBEsol, and then, with r²SCAN, the best at each charge that the defect held. A relaxation stops, often at its first step in the second functional, once it is predicted to gain under 4 meV more in the first or 8 meV in the second, and that gain is counted. One that runs out of steps may have up to 50 meV left. The size correction (after Kumagai and Oba) uses a static permittivity of 22 to 33 by axis. Of three sites it is on the one that is lowest at a charge of +1, by 0.43 and 0.53 eV in PBEsol. Its other charges were started only there, and on another site its levels may differ. Of the five sites that Ta has, only three were calculated.", "VASP then ran HSE06 on five of the defect's structures and on the perfect cell, with the atoms held. Those are the states that were stable in r²SCAN or might become so, with any other spin that lay lowest in PBEsol but that neither of the two could hold, and the hybrid hasn't tested any other charge. The valence-band top is the perfect cell's highest level, moved by r²SCAN's step from its k-point to the true top, and the gap of 4.6 eV is HSE06's by our DFT code. These values leave out spin–orbit coupling, which narrows the ground state's gap by 0.04 eV.", "At a charge of −1 it was run only without spin, between two states that have spin. So a lower state there may have been missed, and the level that skips it isn't settled.", "As the Fermi level rises through the gap, the defect's charge seems to go from +1 to 0, then −2, then −3. (+1/0) lies 2.88 eV above the valence-band top and 1.76 eV below the conduction-band bottom. (0/−2) isn't settled, and came out 3.57 eV above the valence-band top and 1.07 eV below the conduction-band bottom. It takes more than one electron at once (negative U), and there the charge −1 lies 0.10 eV higher. (−2/−3) lies 4.08 eV above the valence-band top and 0.56 eV below the conduction-band bottom.", "Counting from the valence-band top, the study from r²SCAN's energies, in the same gap, has (+1/0) at 3.06 eV; (0/−2) at 3.53 eV; (−2/−3) at 4.06 eV.", "At a charge of +1, it has 5 O at 1.74 to 1.99 Å, where Ta had 5 O at 1.85 to 2.02 Å. At a charge of 0, with one unpaired electron and 82% of the atoms' spin on one Mo, it has 5 O at 1.74 to 2.00 Å, where Ta had 5 O at 1.85 to 2.02 Å. At a charge of −2, with one unpaired electron and 80% of the atoms' spin on one Mo, it has 5 O at 1.90 to 2.21 Å, where Ta had 5 O at 1.85 to 2.02 Å (of which 1 O is now 4.12 Å away), and lies 0.6 Å off the site, and one O atom has moved 1.8 Å away from the defect's site. At a charge of −3, with two unpaired electrons and 78% of the atoms' spin on one Mo, it has 5 O at 1.99 to 2.20 Å, where Ta had 5 O at 1.85 to 2.02 Å (of which 1 O is now 4.17 Å away), and lies 0.7 Å off the site, and one O atom has moved 1.8 Å away from the defect's site.", "The remaining notes are on the crystal's structure and ground state.", "The crystal lies 56 meV per atom above another structure of this formula, one built by analogy with a form of Nb₂O₅, in space group C2/c.", "Another structure of this formula, one from the Materials Project in space group C2/m, lies 42 meV per atom below the crystal."], "on_the_method": {"known_error": "Twenty donors' levels were 0.13 eV from measured ones on average, but the eight deeper than 0.1 eV were 0.3 off and the worst 1.2."}}, "run_times": {"this_property": ["Our DFT code, r²SCAN single point (21 atoms, 48 k-points): 16 s on 4 vCPUs (AMD EPYC).", "Our DFT code, HSE06 single point with band energies (21 atoms, 3×3×3 k-mesh, bands at 6 k-points): 1.9 min on 16 vCPUs (AMD EPYC).", "Our DFT code, r²SCAN single point with band energies (21 atoms, 75 k-points, bands at 4 k-points): 26 s on 4 vCPUs (AMD EPYC).", "Our DFT code, r²SCAN DFPT Γ-point phonons, permittivity and Born charges with their ground state (21 atoms, 48 k-points, further k-points of its own for the field's response): 69 s on 16 vCPUs (AMD EPYC).", "pydefect, finite-size charge corrections, 33 runs: 2 to 4 s each on 4 vCPUs, summing to 87 s.", "Its runs, timed or not, include those on the perfect crystal, and the semilocal search for the defect's structures."]}}